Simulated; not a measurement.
{"formula": "CuPtSbS3", "space_group": "P2_12_12_1", "property": "band gap", "method": {"name": "HSE06, without phonons or spin–orbit coupling, but for the values that name the coupling", "program": "dft", "known_error": "In our tests on nine compounds of Pd, Pt or Ir without moments, none an oxide, fluoride or chloride, HSE06 missed the measured gap by 0.3 eV on average, either way."}, "notes": ["HSE06's band edges were sought on its k-mesh, at points where the ground state's bands lie at or near their edges, and where its own levels pointed to a narrower gap. So a place that symmetry doesn't fix is usually taken from those bands, and is only rough.", "The change that spin–orbit coupling makes to the gap is from HSE06 made self-consistent with it.", "Coordinates of k are in the reciprocal axes of the conventional cell."], "values": {"band_gap_eV": 1.28, "gap_type": "indirect", "valence_top_at": "near k = (0, 0, 0.25)", "conduction_bottom_at": "near k = (0.26, 0, 0)", "least_direct_gap_eV": 1.38, "least_direct_gap_at": "near k = (0.33, 0, 0)", "band_gap_with_spin_orbit_eV": 1.19, "least_direct_gap_with_spin_orbit_eV": 1.29}, "structure": {"cell": {"a": 4.917, "b": 7.646, "c": 12.597}, "sites": [["Cu", "4a", 0.024, 0.1185, 0.4392], ["Pt", "4a", 0.0076, 0.6321, 0.7491], ["Sb", "4a", 0.0691, 0.124, 0.1316], ["S", "4a", 0.2337, 0.1302, 0.9131], ["S", "4a", 0.2374, 0.6304, 0.9131], ["S", "4a", 0.2445, 0.3797, 0.7054]], "relaxed_in": "r²SCAN", "starting_structure": "a calculated one from the Open Quantum Materials Database"}, "ground_state": {"method": "r²SCAN", "program": "dft", "energy_above_hull_meV_per_atom": 0, "band_gap_eV": 0.75, "band_gap_with_spin_orbit_eV": 0.69, "magnetic_order": "none"}, "run_times": {"this_property": ["HSE06 single point with band energies (24 atoms, 54 k-points, bands at 11 k-points): 76 s on 32 vCPUs (AMD EPYC).", "HSE06 single point with band energies (24 atoms, 18 k-points, bands at 3 k-points): 41 s on 16 vCPUs (AMD EPYC).", "HSE06+SOC single point with band energies (24 atoms, 18 k-points, bands at 3 k-points): 4.5 min on 32 vCPUs (AMD EPYC).", "Together these used 3.3 vCPU-hours."]}}